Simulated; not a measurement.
{"formula": "Ba3MoO6", "space_group": "P2_1/c", "property": "band gap", "method": {"name": "HSE06, without phonons or spin–orbit coupling, but for the values that name the coupling", "program": "dft", "known_error": "In our tests on 25 oxides of early transition metals to which it gave 2 to 4 eV, HSE06 missed the measured gap, mostly an edge of absorption, by 0.4 eV on average, and was usually too wide."}, "notes": ["HSE06's band edges were sought on its k-mesh, at points where the ground state's bands lie at or near their edges, and where its own levels pointed to a narrower gap. So a place that symmetry doesn't fix is usually taken from those bands, and is only rough.", "Coordinates of k are in the reciprocal axes of the conventional cell."], "values": {"band_gap_eV": 3.52, "gap_type": "indirect", "valence_top_at": "near k = (0.07, 0.43, −0.44)", "conduction_bottom_at": "Γ", "least_direct_gap_eV": 3.65, "least_direct_gap_at": "Γ", "band_gap_with_spin_orbit_eV": 3.52}, "structure": {"cell": {"a": 6.138, "b": 6.291, "c": 10.621, "beta": 124.56}, "sites": [["Ba", "2a", 0, 0, 0], ["Ba", "4e", 0.259, 0.0399, 0.7477], ["Mo", "2d", 0.5, 0, 0.5], ["O", "4e", 0.2007, 0.0384, 0.2911], ["O", "4e", 0.2896, 0.6749, 0.0413], ["O", "4e", 0.3901, 0.251, 0.0583]], "relaxed_in": "r²SCAN", "starting_structure": "a calculated one from the Alexandria database"}, "ground_state": {"method": "r²SCAN", "program": "dft", "energy_above_hull_meV_per_atom": 23, "band_gap_eV": 2.56, "magnetic_order": "none"}, "notes_on_the_results": {"notes": ["Spin–orbit coupling doesn't change the gap in r²SCAN on this structure, and so is taken not to change HSE06's."]}, "run_times": {"this_property": ["HSE06 single point with band energies (20 atoms, 36 k-points, bands at 6 k-points): 33 s on 16 vCPUs (AMD EPYC).", "r²SCAN+SOC single point with band energies (20 atoms, 36 k-points, with a search for the band edges over many further k-points): 19 s on 16 vCPUs (AMD EPYC).", "Together these used 14 vCPU-minutes.", "Of these, the runs added for a study of the band edges with spin–orbit coupling (methods run: r²SCAN+SOC) used 5.1 vCPU-minutes.", "A calculation may also rest on runs that weren't added for it."]}}